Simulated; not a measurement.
{"formula": "BaCu2InSe4", "space_group": "I-42m", "property": "Bader charges", "method": {"name": "r²SCAN+rVV10, with Bader's analysis of the density", "program": "our DFT code", "known_error": "In our tests on over 100 crystals, our DFT code's and VASP's mean charges of an element differed by 0.01 e in the median, and by about 0.3 e at most, in perchlorates, where our DFT code's match a calculation with all the electrons."}, "notes": ["A Bader charge is not an oxidation state: in a salt it's usually smaller, and in an alloy it also counts how the atoms share the space.", "Our own script averages the atoms' charges, and gives any maximum of the density on a bond between two like atoms of a non-metal or metalloid to those atoms.", "Electrons between the atoms, as in an electride, count as an atom's unless the density has a maximum there."], "values": {"mean_charges_e": {"Ba": 1.45, "Cu": 0.48, "In": 1.12, "Se": -0.88}, "mean_basin_volumes_Å3": {"Ba": 25.6, "Cu": 17.2, "In": 19.2, "Se": 30.0}}, "structure": {"cell": {"a": 6.855, "c": 8.478}, "sites": [["Ba", "2a", 0, 0, 0], ["Cu", "4d", 0, 0.5, 0.25], ["In", "2b", 0, 0, 0.5], ["Se", "8i", 0.2111, 0.2111, 0.3115]], "relaxed_in": "r²SCAN+rVV10", "starting_structure": "a calculated one from the Alexandria database"}, "ground_state": {"method": "r²SCAN+rVV10", "program": "our DFT code", "energy_above_hull_meV_per_atom": 84, "magnetic_order": "none"}, "run_times": {"this_property": ["Our DFT code, r²SCAN+rVV10 single point with Bader charges (8 atoms, 432 k-points): 44 s on 4 vCPUs (AMD EPYC)."]}}